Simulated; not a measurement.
{"formula": "MgMnSn4", "space_group": "I4/mcm", "property": "orbital make-up of the electronic states", "method": {"name": "r²SCAN, with Löwdin's projections of the states", "program": "our DFT code", "known_error": "In our tests on 61 crystals, our DFT code and VASP agreed within 0.05 eV on a centre and 1 point on a share nine times in ten, but another choice of orbitals often changes a share by 10 to 60% of itself, and typically moves a centre by 0.1 eV, or by 0.3 for an early metal's d and 0.7 for a metal's p."}, "notes": ["Our DFT code projects the states on free atoms' orbitals, made orthogonal by Löwdin's method, and our own script averages over energy, so counts and shares are approximate.", "A shell's centre is the mean energy of the middle 80% of its filled states, over all its element's atoms, and its marks are the means around their 10% and 90% points. Its count includes its share of the bonds, so a formally empty shell has one too.", "Energies are from the Fermi level, and states are counted down to −12 eV, or −17 for Sn 5s and Sn 5p. A shell may have gaps between its marks, so its centre is a mean and needn't be a level. Weight in a distant band can pull a mark far out, and the centre too.", "Densities of states are of both spins, and are converged to about 5%, except beside narrow peaks and in dips. Those at the Fermi level are averaged over about 0.1 eV, so beside a steep edge they take in its tail.", "The rest of the states lies in shells that aren't named, such as most elements' outer s, or in no orbital, as between the atoms. Most metals' empty p shells aren't projected on, so their neighbours' counts and shares take in part of that weight.", "These states are calculated without spin–orbit coupling, which would split Sn 5p.", "The remaining notes are on the crystal's structure and ground state.", "r²SCAN puts grey tin, the reference for Sn, about 0.1 eV per atom too far below white tin, the metal (against the real difference in Mehl et al., arXiv:2010.07168). So a metal's formation energy can be about 0.1 eV too high for each Sn atom, as our fit to measured intermetallics also finds, with a wide scatter. That changes its energy above the hull only where elemental Sn is a competing phase.", "r²SCAN can give a metal moments that are too large, or that the real one lacks, and can choose the wrong order."], "values": {"filled_shells": {"Mn 3d": {"electrons_per_atom": 5.7, "centre_eV": -2.81, "lower_mark_eV": -4.1, "upper_mark_eV": -0.8}, "Sn 5s": {"electrons_per_atom": 1.6, "centre_eV": -6.95, "lower_mark_eV": -10.0, "upper_mark_eV": -2.2}, "Sn 5p": {"electrons_per_atom": 2.8, "centre_eV": -3.07, "lower_mark_eV": -7.8, "upper_mark_eV": -0.6}}, "states_at_the_fermi_level_per_eV_per_atom": 0.45, "mean_states_per_eV_per_atom_in_ranges_from_the_fermi_level": {"−1.5 to 0 eV": 0.52, "−0.3 to 0 eV": 0.54, "0 to 0.3 eV": 0.39, "0 to 1.5 eV": 0.46}, "shares_at_the_fermi_level_percent": {"Sn 5p": 57, "Mn 3d": 26, "Sn 5s": 8, "the rest": 9}, "states_at_the_fermi_level_per_eV_per_atom_of_its_element": {"Mn 3d": 0.7, "Sn 5s": 0.056, "Sn 5p": 0.39}}, "structure": {"cell": {"a": 6.87, "c": 11.763}, "sites": [["Mg", "4c", 0, 0, 0], ["Mn", "4a", 0, 0, 0.25], ["Sn", "16l", 0.1572, 0.6572, 0.1386]], "relaxed_in": "r²SCAN", "starting_structure": "a calculated one from the Alexandria database"}, "ground_state": {"method": "r²SCAN", "program": "our DFT code", "energy_above_hull_meV_per_atom": 90, "magnetic_order": "antiferromagnetic"}, "repeats": [{"of": "the analysis of the shells", "report": ["Our own script projected VASP's r²SCAN states of our DFT code's structure on free atoms' orbitals, made orthogonal by Löwdin's method, so counts and shares are approximate.", "Filled states per atom, of the shells that this analysis covers, with their centre, and in brackets their mean energies around the 10% and the 90% mark: Mn 3d, 5.7 electrons at −2.82 eV (−4.11 to −0.80); Sn 5s, 1.6 electrons at −6.93 eV (−9.98 to −2.13); Sn 5p, 2.8 electrons at −3.10 eV (−7.85 to −0.58).", "Energies are from the Fermi level, and states are counted down to −12 eV, or −17 for Sn 5s and Sn 5p. A shell may have gaps between its marks, and a little weight in a distant band can pull either one far out."]}, {"of": "the analysis of the Fermi level", "report": ["Our own script projected VASP's r²SCAN states of our DFT code's structure on free atoms' orbitals, made orthogonal by Löwdin's method, so counts and shares are approximate.", "States at the Fermi level, per eV and per atom of each element: Mn 3d 0.680, Sn 5s 0.056 and Sn 5p 0.376. So the states there are 26% Mn 3d, 8% Sn 5s, 57% Sn 5p and 9% in other orbitals.", "All the states, of both spins, per eV and atom: 0.443 at the Fermi level. Below it they average 0.539 over 0.3 eV and 0.515 over 1.5 eV, and above it 0.390 and 0.461.", "Within 1.5 eV of the Fermi level, and averaged over about 0.1 eV, that density is highest (0.63) at +0.65 eV. It is lowest (0.34) at +0.30 eV."]}], "notes_on_the_results": {"notes": ["Within 1.5 eV of the Fermi level the density of states, per eV and atom and averaged over about 0.1 eV, is highest (0.63) at +0.65 eV. Within 1.5 eV of the Fermi level it is lowest (0.34) at +0.30 eV."]}, "run_times": {"this_property": ["Our DFT code, r²SCAN single point with density of states (12 atoms, 6×6×6 k-mesh, 11×11×11 k-mesh for the density of states, spin-polarised): 77 s on 16 vCPUs (AMD EPYC)."]}}